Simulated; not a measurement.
{"formula": "Ca3Rh6Ge5", "space_group": "Pmmn", "property": "relaxed structure and formation energy", "method": {"name": "r²SCAN", "program": "dft", "known_error": "On alloys and other crystals with few anions or none in our tests, it missed measured formation enthalpies by 0.05 eV per atom and volumes by 1.5% on average. Its competing phases and elements may have used any of our builds. Put on one zero, their energies agreed within 0.13 meV per atom in nine of ten, but about one magnetic run in fifty ended in another state."}, "notes": ["A learned potential took the relaxation's first steps, and DFT finished it. No distortion of lower symmetry was looked for, except any that an order of spins or orbitals brings, so the crystal may be unstable against one.", "The hull is built from a list of measured and predicted phases of these elements, in the same method. Most of those were relaxed by a learned potential and then loosely by DFT, which in a few left the potential's cell as it was.", "In our tests the cohesive energies of 22 transition metals missed by 0.4 eV per atom on average, and a compound carries its elements' errors in proportion.", "The states at the Fermi level are averaged over about 0.1 eV.", "A label such as Ca1 counts that element's sites, in the structure's order.", "The formation energy is relative to fcc Ca, fcc Rh and diamond Ge.", "Our list of phases has no other structure of this formula, so none was compared."], "structure": {"origin_choice": 2, "cell": {"a": 4.021, "b": 12.747, "c": 9.801}, "sites": [["Ca", "2a", 0.25, 0.25, 0.2439], ["Ca", "4e", 0.25, 0.5946, 0.2484], ["Rh", "2b", 0.25, 0.75, 0.0066], ["Rh", "2b", 0.25, 0.75, 0.5241], ["Rh", "4e", 0.25, 0.0809, 0.4919], ["Rh", "4e", 0.25, 0.5509, 0.9015], ["Ge", "2a", 0.25, 0.25, 0.6076], ["Ge", "4e", 0.25, 0.1266, 0.9896], ["Ge", "4e", 0.25, 0.5759, 0.6503]], "relaxed_in": "r²SCAN", "before_relaxation": {"source": "a calculated one from the Alexandria database", "space_group": "Pmmn", "origin_choice": 2, "cell": {"a": 4.051, "b": 12.876, "c": 9.823}, "sites": [["Ca", "2a", 0.25, 0.25, 0.2434], ["Ca", "4e", 0.25, 0.5921, 0.2494], ["Rh", "2b", 0.25, 0.75, 0.0098], ["Rh", "2b", 0.25, 0.75, 0.5215], ["Rh", "4e", 0.25, 0.0814, 0.4938], ["Rh", "4e", 0.25, 0.5515, 0.9018], ["Ge", "2a", 0.25, 0.25, 0.614], ["Ge", "4e", 0.25, 0.1274, 0.9869], ["Ge", "4e", 0.25, 0.5772, 0.6502]]}}, "values": {"formation_energy_eV_per_atom": -0.794, "energy_above_hull_meV_per_atom": 33, "cohesive_energy_eV_per_atom": 4.96, "band_gap_eV": 0.0, "states_at_fermi_level_per_eV_per_atom": 0.33, "unenhanced_sommerfeld_coefficient_mJ_per_K2_per_mol_of_atoms": 0.78, "density_g_per_cm3": 7.28, "volume_Å3_per_atom": 17.94, "magnetic_order": "none", "dimensions_of_bonding": 3, "is_polar": false, "nearest_neighbours_Å": {"Rh–Ge": 2.39, "Ca–Ge": 2.95, "Ca–Rh": 3.03}, "neighbours": {"Ca1": "6 Ge (2 at 2.95 and 4 at 3.17 Å) and 10 Rh at 3.03 to 3.54 Å [1 more Ge at 3.56 Å]", "Ca2": "8 Rh at 3.09 to 3.45 Å and 6 Ge (2 at 3.11, 2 at 3.12 and 2 at 3.16 Å)", "Rh1": "4 Ge at 2.55 Å, 2 Rh at 2.74 Å and 4 Ca (2 at 3.09 and 2 at 3.17 Å)", "Rh2 and Rh3": "4 Ge at 2.39 to 2.54 Å, 4 Rh at 2.88 to 2.95 Å and 4 Ca at 3.03 to 3.35 Å", "Rh4": "4 Ge (1 at 2.42, 2 at 2.47 and 1 at 2.48 Å), 3 Rh (1 at 2.74 and 2 at 3.07 Å) and 5 Ca (2 at 3.11, 1 at 3.45 and 2 at 3.54 Å)", "Ge1": "4 Rh (2 at 2.39 and 2 at 2.44 Å) and 4 Ca at 3.16 Å [1 more Ca at 3.56 Å]", "Ge2": "5 Rh (1 at 2.42, 2 at 2.47 and 2 at 2.55 Å) and 3 Ca (1 at 2.95 and 2 at 3.11 Å)", "Ge3": "5 Rh at 2.45 to 2.54 Å and 4 Ca (2 at 3.12 and 2 at 3.17 Å)"}, "shortest_distances_of_other_pairs_Å": {"Ge–Ge": 3.15, "Ca–Ca": 3.96}, "lowest_mixture_of_other_formulas": [{"formula": "CaRh2Ge2", "space_group": "I4/mmm", "share_of_atoms": 0.714, "formation_energy_eV_per_atom": -0.867, "structure_is_from": "the Materials Project"}, {"formula": "Ca4Rh9Ge5", "space_group": "R-3m", "share_of_atoms": 0.214, "formation_energy_eV_per_atom": -0.743, "structure_is_by_analogy": true}, {"formula": "Ca2Rh3Ge", "space_group": "R-3m", "share_of_atoms": 0.071, "formation_energy_eV_per_atom": -0.68, "structure_is_from": "OQMD"}], "energy_above_that_mixture_meV_per_atom": 33}, "notes_on_the_results": {"notes": ["No lower state came from starting with parallel or opposed spins."]}, "run_times": {"relaxation_and_ground_state": ["The learned potential PET-MAD, first guess at the structure, which DFT may not use (28 atoms): 16 s on 4 vCPUs (Intel Xeon).", "r²SCAN single point (28 atoms, 20 k-points, spin-polarised): 50 s on 4 vCPUs (Intel Xeon).", "r²SCAN single point, 11 runs: from 13 s (28 atoms, 72 k-points, light settings) to 2.4 min (56 atoms, 36 k-points, spin-polarised, light settings) on 16 vCPUs, summing to 8.1 min.", "r²SCAN relaxation (28 atoms, 84 k-points, 6 steps): 45 s on 16 vCPUs (Intel Xeon).", "r²SCAN single point with band energies (28 atoms, 108 k-points, bands at 117 k-points): 65 s on 16 vCPUs (Intel Xeon).", "Together these used 2.7 vCPU-hours."]}}